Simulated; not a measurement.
{"formula": "BaIn2As", "space_group": "P4mm", "property": "Bader charges", "method": {"name": "r²SCAN+rVV10, with Bader's analysis of the density", "program": "our DFT code", "known_error": "In our tests on over 100 crystals, our DFT code's and VASP's mean charges of an element differed by 0.01 e in the median, and by about 0.3 e at most, in perchlorates, where our DFT code's match a calculation with all the electrons."}, "notes": ["A Bader charge is not an oxidation state: in a salt it's usually smaller, and in an alloy it also counts how the atoms share the space.", "Our own script averages the atoms' charges, and gives any maximum of the density on a bond between two like atoms of a non-metal or metalloid to those atoms.", "Electrons between the atoms, as in an electride, count as an atom's unless the density has a maximum there."], "values": {"mean_charges_e": {"Ba": 1.26, "In": 0.01, "As": -1.27}, "mean_basin_volumes_Å3": {"Ba": 28.6, "In": 29.0, "As": 33.7}}, "structure": {"cell": {"a": 4.392, "c": 6.238}, "sites": [["Ba", "1a", 0, 0, 0], ["In", "2c", 0.5, 0, 0.4713], ["As", "1b", 0.5, 0.5, 0.7921]], "relaxed_in": "r²SCAN+rVV10", "starting_structure": "a calculated one from the Alexandria database"}, "ground_state": {"method": "r²SCAN+rVV10", "program": "our DFT code", "energy_above_hull_meV_per_atom": 105, "magnetic_order": "none"}, "run_times": {"this_property": ["Our DFT code, r²SCAN+rVV10 single point with Bader charges (4 atoms, 1,694 k-points): 27 s on 4 vCPUs (AMD EPYC)."]}}